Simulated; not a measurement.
{"formula": "Y7Mg2Co2", "space_group": "Imm2", "property": "magnetic ordering temperature, exchange couplings and magnons", "method": {"name": "r²SCAN linear response, with a classical Monte Carlo", "program": "The DFT code and UppASD 6.0.2"}, "notes": ["The spins are turned slightly, with all the electrons free to relax, and the energy is mapped on E = −Σ J e·e over pairs of unit vectors, so a positive J favours parallel spins.", "The response is on a k-mesh of 225 points, with 232 empty bands and a smearing of 0.1 eV.", "The model leaves out anisotropy, which can hold a collinear order against a small gain.", "The Curie–Weiss temperature is much rougher than an ordering temperature, and can have the wrong sign where couplings compete.", "A coupling's neighbours are the number of such pairs that an atom of its first site has, on average.", "An element's sites are numbered as they come in the structure.", "The remaining notes are on the crystal's structure and ground state.", "r²SCAN puts the magnetic metals Cr, Fe and Co too low in energy beside many of their compounds, so one that has been made can seem unstable, most of all where that element is among its competing phases.", "r²SCAN can give a metal moments that are too large, or that the real one lacks, and can choose the wrong order."], "caution": "Some of these results are doubtful; see the notes after them.", "structure": {"cell": {"a": 3.578, "b": 17.261, "c": 9.778}, "sites": [["Y", "2a", 0, 0, 0], ["Y", "4d", 0, 0.1446, 0.4398], ["Y", "4d", 0, 0.3162, 0.6245], ["Y", "4d", 0, 0.3511, 0.2732], ["Mg", "2a", 0, 0, 0.6495], ["Mg", "2b", 0, 0.5, 0.786], ["Co", "4d", 0, 0.239, 0.9143]], "relaxed_in": "r²SCAN", "starting_structure": "a calculated one from the Alexandria database"}, "values": {"neel_temperature_K": null, "mean_field_temperature_K": null, "curie_weiss_temperature_K": 327, "model_keeps_the_order": false, "magnon_bandwidth_meV": null, "mean_spins_within_spheres_μB": {"Co": 1.15}, "chief_couplings": [{"pair": "Co–Co", "distance_Å": 3.58, "neighbours": 2, "spins": "parallel", "J_meV": 38.4}, {"pair": "Co–Co", "distance_Å": 5.22, "neighbours": 2, "spins": "opposed", "J_meV": -2.5}, {"pair": "Co–Co", "distance_Å": 5.22, "neighbours": 2, "spins": "parallel", "J_meV": -0.3}, {"pair": "Co–Co", "distance_Å": 7.16, "neighbours": 2, "spins": "parallel", "J_meV": 6.2}, {"pair": "Co–Co", "distance_Å": 10.08, "neighbours": 8, "spins": "half opposed", "J_meV": {"from": -0.38, "to": 0.47}}]}, "ground_state": {"method": "r²SCAN", "program": "dft", "energy_above_hull_meV_per_atom": 81, "magnetic_order": "antiferromagnetic"}, "notes_on_the_results": {"notes": ["With all its spins parallel, the crystal lies 33 meV per spin above this order in r²SCAN, which is far more than in the model. So its spins don't follow the model, and none of these values can be relied on.", "In this calculation it is a metal. The moments on Y2 (0.12 μB) and Y4 (0.13 μB) count as induced, and not as spins.", "All of one atom's couplings add up to: Co +98.6 meV. In such a sum each counts as positive where it favours this order. The model fades them out between 7 and 14 Å, and each sum is of the faded ones, though the chief couplings are given whole. Pairs that the crystal's symmetry relates have different couplings in this order, which no Heisenberg model on a rigid lattice would give. The couplings are therefore averaged for all but the magnons, and then add up to: Co +91.0 meV. In the model, parallel spins lie 3.2 meV per spin above this order, with the structure held.", "Cooled in UppASD, the model ends in another collinear order, 2.0 meV per spin below this order. That gain is 4.1% of the cooled state's energy. In that state the Co–Co pairs at 5.22 Å that are parallel in this order have a mean cosine of −1.00, and the Co–Co pairs at 10.08 Å that are opposed in this order have a mean cosine of +1.00.", "In a classical Monte Carlo (UppASD) the cooled state orders at 112 K, against 367 K in mean field. Since that state isn't the collinear order that was calculated, neither of its temperatures is given as a value. Its couplings of over a twentieth of the strongest join the spins only into chains. The Monte Carlo's figure then rests on what little holds the order together, and on the shape of the sample that was simulated, so it isn't given as a value. Whether and where the real crystal orders would also depend on quantum fluctuations and on the anisotropy, which is left out."]}, "run_times": {"this_property": ["r²SCAN single point (22 atoms, 40 k-points, spin-polarised, light settings): 76 s on 16 vCPUs (Intel Xeon).", "r²SCAN single point with exchange couplings (22 atoms, 225 k-points, spin-polarised): 2.1 h on 32 vCPUs (Intel Xeon).", "UppASD, classical Heisenberg Monte Carlo temperature scan with the model's ground state and spin waves (4 spins and 160 couplings per cell, supercells of some thousands of spins): 25 s on 16 vCPUs (Intel Xeon).", "Together these used 66 vCPU-hours."]}}